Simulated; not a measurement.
{"step": "Ru(cymene)(chd)* + O* → Ru(cyclo[C(CH(CH2)(CH3))CHCHC(CH3)CHCH])(chd)* + OH*", "abbreviations": {"cymene": "p-cymene, C10H14", "chd": "1,3-cyclohexadiene, C6H8"}, "face": "Ru(10-15)", "about": "Part of a network of reactions for the thermal atomic layer deposition of Ru on itself. The slab was cut from the crystal at rev-vdW-DF2's lattice (a = 2.711, c = 4.276 Å), and is 7.2 Å thick, with its lowest 50% of atoms held. It has narrow (0001) terraces, between steps of both close-packed sorts. In rev-vdW-DF2's tests of this slab with Cl, CO and an adatom, a finer k-mesh than the energies' moved an energy of adsorption by up to 0.01 eV (0.6%), a wider cell (where the site was the same) by 0.01 eV (0.6%), and more held layers by 0.13 eV (7.0%), where the percentages are of those energies' mean size.", "method": "Plane-wave PAW DFT in our DFT code. rev-vdW-DF2 made the structures and vibrations, from starts that learned potentials proposed, and r²SCAN+rVV10, optB88-vdW and RPBE are single points on those structures. optB88-vdW is close kin to rev-vdW-DF2, so their agreement shows little, and RPBE has no dispersion, so it binds large fragments too weakly. A star marks what is adsorbed. Each fragment is alone in its cell on a clean face, where a film that grows is crowded and rough. Energies are electronic, with no zero-point energy unless they say so. The slab is Ru100, with its lowest 50 atoms held, in a cell of 1.69 nm² by 25 Å, with a dipole correction. Its k-mesh is 2×2 shifted for structures and 2×2 shifted for energies, which are extrapolated from a Gaussian smearing of 0.2 eV. Each energy had a search for lower electronic states. rev-vdW-DF2's also tested for a magnet, and the other methods have spin only where it found one. Wavenumbers are with the slab held still, so by the reduced mass the stretch of a bond to one of its atoms is too low, by up to about half where that atom is much the lighter. Reactants and products are each at their lowest found, and apart, from runs that aren't among those timed here. For a metal complex that any cycle doses, a whole silane, H2, O2, O3 and N2O, that is only among the forms in which it lands from the gas. Atoms count as bonded within 1.22 times the sum of their covalent radii plus 0.1 Å, and hollows of different stacking aren't told apart.", "search": "The learned potential PET-MAD began 18 scans and 40 guesses with the bonds half made, and refined the lowest, which it also tried at 24 other places. Another learned potential climbed from 32 copies of the lowest tops. A second search began from a low pose of Ru(cymene)(chd)* that DFT had relaxed. DFT tried 1 of the lowest paths, and a lower one may exist. Moves between sites and conformers are taken to be faster than the step. One calculator jumped between all these structures, which is the likely cause of any warning on its trajectory's energy.", "known_errors": ["Against 15 barriers of small molecules on Ru, Rh, Ir and NiAl, derived from measurements (three are those of functionals that match molecular beams, one of them RPBE), the mean absolute error was 0.41 eV (46% of the mean size) in rev-vdW-DF2, 0.50 (55%) in r²SCAN+rVV10, 0.35 (39%) in optB88-vdW and 0.16 (18%) in RPBE. On average rev-vdW-DF2 put the 7 from the gas 0.56 eV (77%) too low, the 5 splittings on the surface 0.29 eV (31%) too low and the 3 recombinations 0.28 eV (22%) too high. In rev-vdW-DF2, 29 differences between them of over 0.2 eV (0.87 on average) were 58% off, and 86% had the right sign. So rev-vdW-DF2 missed our pass mark (0.2 eV and 25%, with differences under 50% off and 85% right in sign). RPBE met it. Trends between faces are barely tested. No measured case had a halogen, a precursor or a large ligand, or was on Mo or a silicide.", "In all 26 whole reactions that were checked against tabulated enthalpies (of metal halides, carbonyls and RuO₄), all four methods put the way from the gaseous precursor to the film too far uphill, by a mean 1.6 to 1.9 eV a molecule (47% to 57% of the mean size). Their spread doesn't show this error, and how it's shared among the steps is unknown.", "A random 162 steps were searched again on PET-MAD alone, about three times as hard and from another seed. In rev-vdW-DF2 its top was over 0.1 eV lower (about 14% of a typical barrier) in 24, and that much higher in 11. Only 10 of the lower ones were converged saddles that lead to the products, and those were at most 0.5 eV lower.", "As a test of the program alone, VASP made r²SCAN+rVV10 single points on the same structures for 1099 steps of smaller fragments without spin. Its barriers differed from our DFT code's by a mean 0.004 eV (0.6% of their mean size), and by at most 0.03."], "outcome": "The top is a saddle that was converged on DFT's forces, with a negative curvature along its mode. DFT relaxations from its two sides gave the structures before and after it. Those could stop at 0.05 eV/Å, so either may be a shelf and no true minimum.", "top_above_the_reactants_eV": {"r²SCAN+rVV10": 2.07, "optB88-vdW": 2.09, "RPBE": 2.3}, "reaction_energy_eV": {"rev-vdW-DF2": 0.47, "r²SCAN+rVV10": 0.42, "optB88-vdW": 0.54, "RPBE": 0.62, "range": "0.20 eV, 39% of their mean size (0.12 eV without RPBE)", "signs": "agree"}, "rates": {"about": "By transition-state theory, at kT/h over the highest in free energy of the top and the two sides, with no tunnelling, diffusion or count of equivalent paths. Where two fragments meet, a constant is per site, and is to be multiplied by both coverages. The adsorbate's atoms vibrate harmonically on a rigid slab, with imaginary modes and those under 50 cm⁻¹ raised to that, which understates the entropy of what is loosely bound.", "°C": [200, 300, 400], "forward": {"rev-vdW-DF2_zero_point_change_to_the_top_eV": -0.21, "rev-vdW-DF2_prefactor_over_the_top_at_300_°C_per_s": "4.9e+12", "log10_rate_constant_per_s": {"rev-vdW-DF2": [-6.7, -3.3, -0.9], "r²SCAN+rVV10": [-7.2, -3.7, -1.2], "optB88-vdW": [-7.4, -3.9, -1.3], "RPBE": [-9.6, -5.7, -2.9], "range": [2.9, 2.4, 2.0], "range_without_RPBE": [0.7, 0.6, 0.4]}}, "backward": {"rev-vdW-DF2_zero_point_change_to_the_top_eV": -0.18, "rev-vdW-DF2_prefactor_over_the_top_at_300_°C_per_s": "1.0e+13", "log10_rate_constant_per_s": {"rev-vdW-DF2": [-1.7, 0.9, 2.8], "r²SCAN+rVV10": [-2.7, 0.1, 2.1], "optB88-vdW": [-1.7, 0.9, 2.8], "RPBE": [-3.0, -0.2, 1.8], "range": [1.3, 1.1, 1.0], "range_without_RPBE": [1.0, 0.8, 0.7]}}}, "in_rev-vdW-DF2": {"apart": {"Ru(cymene)(chd)*": "Ru to 5 Ru; C to 1 Ru (×8); C to 2 Ru", "O*": "O to 2 Ru", "Ru(cyclo[C(CH(CH2)(CH3))CHCHC(CH3)CHCH])(chd)*": "Ru to 5 Ru; C to 1 Ru (×9); H to 1 Ru; C to 3 Ru", "OH*": "O to 2 Ru"}, "along_the_path": {"before": {"eV_against_the_top_on_the_structures_mesh": -0.87, "parting_C14–H17_Å": 1.1, "forming_H17–O40_Å": 2.33, "bonded": "Ru to 5 Ru; C to 1 Ru (×8); C to 2 Ru; O to 1 Ru"}, "top": {"eV_against_the_top_on_the_structures_mesh": 0.0, "parting_C14–H17_Å": 1.39, "forming_H17–O40_Å": 1.24, "bonded": "Ru to 5 Ru; C to 1 Ru (×8); C to 2 Ru; O to 1 Ru"}, "after": {"eV_against_the_top_on_the_structures_mesh": -1.15, "parting_C14–H17_Å": 3.64, "forming_H17–O40_Å": 0.98, "bonded": "Ru to 5 Ru; C to 1 Ru (×9); C to 2 Ru; O to 1 Ru"}}, "at_the_top": {"bonds_to_the_slab_Å": {"Ru1–Ru(s)": [2.5, 2.58, 2.6, 2.65, 2.68], "C6–Ru(s)": [2.32], "C7–Ru(s)": [2.14], "C9–Ru(s)": [2.32, 2.45], "C11–Ru(s)": [2.32], "C14–Ru(s)": [2.3], "C26–Ru(s)": [2.16], "C28–Ru(s)": [2.36], "C30–Ru(s)": [2.17], "C38–Ru(s)": [2.24], "O40–Ru(s)": [1.82]}, "own_bonds_Å": {"C2–C6": 1.51, "C6–C7": 1.44, "C7–C9": 1.46, "C9–C11": 1.45, "C11–C12": 1.54, "C12–C14": 1.54, "C14–H17": 1.39, "C12–C18": 1.54, "Ru1–C22": 2.23, "C11–C22": 1.46, "Ru1–C24": 2.27, "C6–C24": 1.49, "C22–C24": 1.43, "C26–C28": 1.45, "C28–C30": 1.42, "C30–C32": 1.51, "C32–C35": 1.53, "Ru1–C38": 2.47, "C26–C38": 1.44, "C35–C38": 1.53, "H17–O40": 1.24}, "bader_charge_e": -1.35, "bader_charges_e": {"Ru1": 0.21, "C2": -0.01, "C6": -0.09, "C7": -0.12, "C9": -0.17, "C11": -0.07, "C12": 0.07, "C14": -0.35, "C18": 0.02, "C22": -0.11, "C24": -0.14, "C26": -0.11, "C28": -0.11, "C30": -0.12, "C32": 0.05, "C35": 0.04, "C38": -0.18, "O40": -0.88}, "work_function_eV": {"clean": 4.87, "with_it": 3.99}, "d_band_centre_of_the_bonded_atoms_when_clean_eV": -1.41, "largest_move_of_a_slab_atom_Å": 0.17, "wavenumbers_cm-1": "1491i 63 71 81 93 104 108 111 121 143 152 161 169 182 194 199 200 225 258 265 293 302 305 315 340 347 384 400 405 456 463 502 511 519 543 551 573 578 601 668 699 701 719 732 745 765 785 792 805 841 851 870 881 899 911 918 926 947 954 980 995 998 1012 1026 1052 1060 1078 1094 1109 1112 1118 1137 1166 1184 1200 1209 1229 1242 1266 1269 1275 1283 1294 1313 1334 1339 1340 1346 1358 1366 1380 1382 1402 1415 1417 1433 1433 1444 1468 2518 2592 2688 2756 2798 2868 2878 2893 2925 2928 2936 2976 2988 2997 3002 3011 3011 3025 3027 3056 3060", "structure_Å": "Ru1 0.00 0.00 0.60; C2 -3.79 -1.41 2.57; H3 -4.63 -2.12 2.62; H4 -4.14 -0.46 2.05; H5 -3.58 -1.05 3.60; C6 -2.56 -2.01 1.93; C7 -2.37 -3.43 1.97; H8 -3.04 -4.06 2.56; C9 -1.07 -3.97 1.57; H10 -0.88 -5.04 1.84; C11 0.13 -3.15 1.53; C12 1.46 -3.81 1.89; H13 1.61 -4.68 1.20; C14 2.69 -2.89 1.78; H15 3.07 -2.58 2.77; H16 2.38 -1.91 1.31; H17 3.71 -3.82 1.61; C18 1.41 -4.41 3.32; H19 2.38 -4.87 3.55; H20 1.21 -3.62 4.06; H21 0.63 -5.18 3.41; C22 -0.05 -1.76 1.96; H23 0.73 -1.39 2.64; C24 -1.34 -1.16 2.02; H25 -1.49 -0.32 2.71; C26 1.54 2.84 2.00; H27 2.52 2.47 2.32; C28 1.33 4.28 1.89; H29 2.22 4.92 1.90; C30 0.05 4.84 2.10; H31 0.00 5.91 2.35; C32 -1.02 3.99 2.76; H33 -0.83 4.04 3.85; H34 -2.01 4.44 2.59; C35 -1.01 2.53 2.31; H36 -1.48 1.91 3.09; H37 -1.65 2.42 1.42; C38 0.39 1.98 2.02; H39 0.62 0.99 2.48; O40 4.51 -4.77 1.62; Ru(s) 0.66 -1.20 -1.50; Ru(s) -0.72 1.30 -1.54; Ru(s) -2.00 -1.00 -0.69; Ru(s) 2.57 -0.07 -0.14; Ru(s) 1.21 2.27 -0.05; Ru(s) -3.24 -3.16 0.03; Ru(s) -0.63 -3.43 -0.64; Ru(s) -1.91 -5.65 0.00; Ru(s) 3.89 -2.39 -0.11; Ru(s) 0.11 4.76 -0.07; Ru(s) 5.21 -4.81 -0.06"}}, "notes": ["Whatever has over nine atoms other than H is in a wider cell than the rest. Each energy is taken against its own cell's clean slab."], "doubts": ["Some of these results are doubtful; see the notes after them."], "notes_on_the_results": {"doubts": ["Ru(cymene)(chd)* has a ring that lies on the slab, and holds its Ru by only one carbon, so it's well on the way to splitting.", "Ru(cyclo[C(CH(CH2)(CH3))CHCHC(CH3)CHCH])(chd)* has a ring that lies on the slab, and holds its Ru by only one carbon, so it's well on the way to splitting."]}, "run_times": ["a search for a fragment's poses with the learned potential PET-MAD (139 atoms): 2,611 s on 16 vCPUs (AMD EPYC).", "a search for a step's saddles with the learned potential PET-MAD, 2 runs (140 atoms): 2,181 to 3,053 s each on 16 vCPUs (AMD EPYC, Intel Xeon).", "rev-vdW-DF2 search for a saddle and its ends in our DFT code, with the learned potential PET-MAD choosing the steps, 3 runs (140 atoms): 1,937 to 3,360 s each on 16 vCPUs (AMD EPYC, Intel Xeon).", "rev-vdW-DF2 relaxation of a slab in our DFT code (100 atoms): 60 s on 16 vCPUs (AMD EPYC).", "rev-vdW-DF2 single point on a slab in our DFT code, with a search for lower electronic states, 3 runs (100 to 140 atoms): 44 to 722 s each on 16 vCPUs (AMD EPYC).", "r²SCAN+rVV10 single point on a slab in our DFT code, with a search for lower electronic states, 2 runs (100 to 140 atoms): 226 to 306 s each on 16 vCPUs (AMD EPYC).", "optB88-vdW single point on a slab in our DFT code, with a search for lower electronic states, 2 runs (100 to 140 atoms): 54 to 183 s each on 16 vCPUs (AMD EPYC, Intel Xeon).", "RPBE single point on a slab in our DFT code, with a search for lower electronic states, 2 runs (100 to 140 atoms): 59 to 123 s each on 16 vCPUs (Intel Xeon).", "searches for saddles and their ends with a learned potential, and not DFT (140 atoms): 36 s on one shared H100.", "rev-vdW-DF2 force constants of an adsorbate by finite differences in our DFT code, 7 runs (140 atoms): 1,294 to 4,504 s each on 16 vCPUs (AMD EPYC, Intel Xeon)."]}